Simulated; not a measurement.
{"formula": "Zr2Pd9Ge", "space_group": "P4/mmm", "property": "optical response and colour of a metal", "method": {"name": "r²SCAN", "program": "dft", "known_error": "In our tests on 21 metals, its reflectance near 633 nm missed the measured one by 4 percentage points in the median, but by 19 to 28 in copper, TiN and AuAl₂, and in an earlier test by 38 in VN."}, "notes": ["The spectrum is that of independent particles, without local fields or spin–orbit coupling. The free electrons' damping isn't calculated, but taken as 0.1 eV. The transitions between bands are smeared by 0.1 eV, and their lifetimes, which would smooth peaks and dips, are left out.", "A reflectance is a flat surface's at normal incidence, and the colour is that of its mirror reflection in daylight. They and ε are means over polarisations. The film is free-standing and has that mean ε, and the sunlight is AM1.5G. The sphere is far smaller than the wavelength, and a value for a range is a mean over photon energy.", "The lowest plasmon is taken as the first energy at which ε₁ rises through zero with an ε₂ under 2, or under 5 if that zero is sharp. The strongest peak of energy loss can lie far higher. Over 8 eV ε₁ often grazes zero, so the plasmon can be many eV wide, and another zero could have counted. Its energy hasn't been tested against measurement."], "values": {"unscreened_plasma_energy_of_free_electrons_eV": 2.17, "least_unscreened_plasma_energy_over_polarisations_eV": 1.32, "polarisation_of_plasmon_and_onset": "across c", "lowest_plasmon_eV": 9.35, "interband_onset_eV": null, "reflectance_percent": {"450 nm": 63, "550 nm": 62, "633 nm": 57, "650 nm": 57}, "permittivity_at_633_nm": {"ε1": 14, "ε2": 32}, "interband_ε2": {"0.5 eV": 8.4, "0.75 eV": 33, "1 eV": 41, "1.25 eV": 33, "1.5 eV": 37, "2 eV": 33, "3 eV": 17, "5 eV": 8.7}, "colour_CIELAB": {"L*": 82, "a*": -3, "b*": -1, "C*": 4}, "sunlight_absorbed_by_an_opaque_piece_percent": 41, "daylight_through_a_10_nm_film_percent": 11, "width_of_hyperbolic_range_eV": 0.0, "absorption_of_a_small_sphere_in_water_um2_per_um3": {"400 to 700 nm": 9.5, "700 to 1350 nm": 2.8}, "mean_interband_ε2_from_800_to_2500_nm": 33}, "structure": {"cell": {"a": 3.973, "c": 11.852}, "sites": [["Zr", "2g", 0, 0, 0.3299], ["Pd", "1c", 0.5, 0.5, 0], ["Pd", "2e", 0, 0.5, 0.5], ["Pd", "2h", 0.5, 0.5, 0.3306], ["Pd", "4i", 0, 0.5, 0.1627], ["Ge", "1a", 0, 0, 0]], "relaxed_in": "r²SCAN", "starting_structure": "a guess, made by putting other elements into a known structure and scaling its cell"}, "ground_state": {"method": "r²SCAN", "program": "dft", "energy_above_hull_meV_per_atom": 34, "magnetic_order": "none"}, "notes_on_the_results": {"notes": ["The free electrons' plasma energy is 2.17 eV (2.5 across c and 1.3 along c). The plasmon is given for light polarised across c, where the crystal conducts best. That polarisation's ε₁ first rises through zero at 0.36 eV, but with an ε₂ of 17 that is too damped to count as a plasmon. The lowest zero that is sharp, or has little loss, is the plasmon at 9.35 eV.", "Up to 8 eV, the mean ε₂ of the transitions between bands has local peaks of 46 at 0.9 eV, 39 at 1.4 eV and 39 at 2.2 eV. For light polarised across c, the ε₂ of the transitions between bands is already over 1 at 0.3 eV, the lowest energy that is looked at, so no onset is given. A clear window, in which it stays under 1 just above the plasmon, is looked for only where the plasmon lies under 5 eV.", "At 633 nm, depending on the polarisation, it reflects 58% across c and 56% along c, a contrast of 2 points.", "The absorption of a small sphere of it in water has no strong, clear peak between 0.5 and 5 eV, but rises to 62 μm² per μm³ by 5 eV. The sphere's plasmon needs ε₁ near −3.5 and a small ε₂.", "From 2.31 eV to 2.44 eV, ε₁ is negative for one polarisation and positive for another, and that is the widest of several such stretches. But to count as hyperbolic it has to be larger in size than ε₂ in both, and no such range is 0.05 eV wide. Within that stretch it comes nearest at 2.37 eV, where ε is −2.8 + 36i across c and 3.0 + 36i along c."]}, "run_times": {"this_property": ["r²SCAN single point with independent-particle optics (12 atoms, 324 k-points, 162-point k-mesh for the optics, 214 bands, k·p interpolation between the k-points): 3.3 min on 4 vCPUs (Intel Xeon)."]}}